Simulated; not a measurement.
{"formula": "MgCdSe2", "space_group": "Pc", "property": "spin–orbit splittings at the band edges", "method": {"name": "r²SCAN with spin–orbit coupling", "program": "dft", "known_error": "In our tests on 11 semiconductors with no atom heavier than tellurium, r²SCAN's split-off energies were typically 5% under the measured ones (in Carrier and Wei, arXiv:cond-mat/0403409), while its gaps are usually too narrow, and its spin splittings have had only one test against measurement (Sakano et al., arXiv:1205.3005)."}, "notes": ["The bands, and so the gap, were made self-consistent with spin–orbit coupling, with no atom moved.", "Coordinates of k are in the reciprocal axes of the conventional cell.", "The remaining notes are on the crystal's structure and ground state.", "The gap in r²SCAN+rVV10 is typically 20 to 30% too narrow, by our tests."], "caution": "The crystal's structure or ground state is in some doubt; see the notes after the results.", "values": {"r²SCAN_gap_without_the_coupling_eV": 1.86, "r²SCAN_gap_with_the_coupling_eV": 1.77, "valence_top_at": "near k = (0, 0.04, 0)", "conduction_bottom_at": "Γ", "valence_split_off_energy_eV": 0.3, "valence_spin_splitting_meV": 27, "valence_spin_splitting_coefficient_α_eV_Å": 0.44, "conduction_spin_splitting_meV": 0, "conduction_spin_splitting_coefficient_α_eV_Å": 0.11}, "structure": {"cell": {"a": 4.043, "b": 7.609, "c": 7.415, "beta": 114.36}, "sites": [["Mg", "2a", 0, 0.1234, 0], ["Cd", "2a", 0.3082, 0.4122, 0.5882], ["Se", "2a", 0.3244, 0.108, 0.7641], ["Se", "2a", 0.8997, 0.382, 0.2037]], "relaxed_in": "r²SCAN+rVV10", "starting_structure": "a calculated one from the Alexandria database"}, "ground_state": {"method": "r²SCAN+rVV10", "program": "dft", "energy_above_hull_meV_per_atom": 67, "magnetic_order": "none"}, "notes_on_the_results": {"notes": ["Without the coupling, the valence edge at Γ has three levels within 198 meV. With it, the second pair of levels there lies 85 meV lower than the first, and the third 383 meV lower. That fits one threefold level which the crystal field has split, with a split-off energy of 302 meV, though the levels' orbitals weren't examined.", "Without the coupling, the conduction edge isn't a threefold level that lies clear of the other bands, so it gets no split-off energy.", "Spins at the valence edge: the band's two branches lie 27 meV apart. The edge lies 0.034 Å⁻¹ from Γ, where time reversal makes them meet, and 5.5 meV higher than the band there. Near Γ they part by 2αk, with a linear coefficient α of 0.44 eV Å along [0 1 0], 0.13 roughly along [1 0 1], and next to nothing at right angles to both. The spins keep mostly to one axis, roughly along [1 0 3]. Their component along it makes up 99% of their squared length, with each direction of k weighted by its splitting squared. But the spin–orbit field that splits the branches keeps less to one axis than the spins do, since they follow it more fully along some axes than along others. The field's share, which is the largest α² over the sum of α² along α's three principal axes, is 92%, and counts as the overall share. Rashba's pattern makes up 61% of the spins' squared length, with the same weights.", "Spins at the conduction edge: the band's two branches lie within 1 meV of each other. Near Γ they part by 2αk, with a linear coefficient α of 0.11 eV Å roughly across [1 0 0] and next to nothing along it. The spins circle round the point at right angles to k, in Rashba's pattern. Their component along any one axis makes up at most 51% of their squared length, with each direction of k weighted by its splitting squared. Rashba's pattern makes up 98% of the spins' squared length, with the same weights.", "The remaining notes are on the crystal's structure and ground state.", "Another structure of this formula, one built by analogy in space group P-4m2, lies 53 meV per atom below the crystal."]}, "run_times": {"this_property": ["r²SCAN single point, 2 runs (8 atoms): 12 s (54 k-points) and 27 s (200 k-points) on 4 vCPUs (AMD EPYC).", "r²SCAN single point with band energies, 3 runs (8 atoms, 54 k-points): from 11 s (bands at 5 k-points) to 30 s (bands at 102 k-points) on 4 vCPUs (AMD EPYC), summing to 52 s.", "r²SCAN+SOC single point with band energies (8 atoms, 54 k-points, with a search for the band edges over many further k-points): 30 s on 16 vCPUs (AMD EPYC).", "Together these used 14 vCPU-minutes."]}}